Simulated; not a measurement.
{"film": "amorphous In–Si–Zn oxide (In:Si:Zn = 3:1:2)", "defect": "one added H", "series": "Added H atoms in amorphous In–Si–Zn oxide (In:Si:Zn = 3:1:2), from site to site", "method": "Plane-wave PAW DFT in our DFT code, at the one k-point (¼, ¼, ¼) and at the film's own fixed lattice. r²SCAN found the structures, with the middle of a smooth cutoff at 330 eV in the searches and then at 540 eV. HSE06, DD-PBE0 and HISS are single points at those structures, at 510 eV. DD-PBE0 has 1/ε∞ = 0.282 of exact exchange, by the film's calculated ε∞, and HISS is a double range-separated hybrid. An even number of electrons was relaxed without spin, and then tested for a lower magnetic state in r²SCAN, but in the hybrids only at saddles with a narrow gap. \"HSE06, relaxed\" is no single point, but has each structure converged again in HSE06. At each charge DFT relaxed starting structures about the site, and for a full shell that stayed there a learned potential proposed more. The lowest form at the site was taken, which needn't be the lowest in the cell. Where hops were searched, it then settled, step by step, into any lower minimum that it reaches with its electrons kept, either over less than 0.2 eV or, if that minimum is no hop away, by a way no higher than its lowest hop. Values are for the settled form unless they say otherwise. H was searched throughout one sphere, of radius 3.5 Å about an O, so its forms lie at different places. At +1 it's a hydroxyl. At −1 it was searched as H⁻ on metal, and separately as a hydroxyl beside two electrons that metals trap within 4.2 Å of the H, and a level takes the lower of those in each method unless it says otherwise. That second search mostly began by drawing two metals together as the O between them made way, or by making room for a lone pair on any Sn, Sb or Ge. It had no learned potential, hops or settling, so how fast its form arises is unknown, and charge 0 wasn't started from it. A hop moves an O or H by over 1.5 Å to another site, or changes what an H is bonded to. It keeps any trapped electrons at every minimum and saddle on its way, and in r²SCAN has a barrier back of at least 0.15 eV. Its barrier is r²SCAN's highest saddle over the start, with no zero-point energy or correction for images. Where it has several, those within 0.1 eV of that one were tested too, and some lower ones, as where its prefactor is large. Its rate adds the waiting time over any of them that lengthens the wait by a quarter or more in some method. An untested one may still be the slowest. A rate is along that one way, and counts no time in any minimum but the start. A hop's end may fall further. A single hop may be undone, so these aren't the activation energies of diffusion. Climbing-image nudged elastic bands (NEBs) ran towards the likeliest neighbouring minima. A saddle was sought at each hump, and any that converged was relaxed down both sides, until saddles, or NEBs with no hump, joined the two ends, or a few rounds had run. The lowest hops found are given, with each sort of end in turn. Rates are from harmonic transition-state theory with quantum modes and no thermal expansion, times Skodje and Truhlar's tunnelling factor for a parabolic barrier. A prefactor is one saddle's rate divided by exp(−barrier/kT), so it includes the zero-point energy, which the barrier leaves out. Every method's rate has r²SCAN's prefactor, in which any other mode within 15 cm⁻¹ of zero counts as 15. The modes are the whole cell's, at the lower cutoff. Structures and charges are r²SCAN's. A metal counts as bonded to O and to H within 2.65 and 2.45 Å for In, 2.15 and 1.95 Å for Si and 2.5 and 2.25 Å for Zn. A bond to O is broken or made if it passes that by 0.15 Å on both sides. Coordinates are in Å from the O, the vacant site, the H or the middle of two H.", "film's_making": "The film is modelled by 6 cubic and periodic cells of 145 atoms, with no surface and no hydrogen of their own. They're fully oxidised (In at +3, Si at +4, Zn at +2), so no cation dopes them, and they have no carriers. A learned potential cooled each from a melt, at 30 K/ps from 1,900 to 700 K, at no pressure. Its cations began mixed at random, and cells so small can't show whether they would separate. r²SCAN relaxed the cells to zero pressure, though a cube keeps a shear stress, mostly of 1 to 2 GPa, and aged them: it put a vacancy (neutral, and +2) or a proton at each O, or a hydride beside each metal atom, relaxed, undid that and relaxed again, and kept forms that were over 0.04 eV lower with no O–O or metal–metal bond. A wider search can still find lower ones. A sputtered or ALD film isn't made so, and its structure may differ.", "known_errors": "A random sample of defects was repeated, across some tens of amorphous oxides of In or Sn with various other cations. At the same structures, 55 r²SCAN barriers differed in VASP by 0.04 eV (root mean square; 5% of their mean). Against the RPA at the same structures, 227 barriers differed by 14% of their mean in r²SCAN, 8% in HSE06, 7% in DD-PBE0 and 18% in HISS (root mean squares). On average r²SCAN's were 7% lower, and HISS's 7% higher. The following tests are of the same methods in amorphous In–Ga–Zn oxides, and not in this film. At 34 sites r²SCAN's search was repeated with twice the effort and another seed. Of their 50 lowest barriers, 37 stayed within 0.05 eV. The rest moved by a median of 24%, and three several-fold, mostly as the defect began in another form. At the full cutoff and with opposite finite differences, 12 hops' r²SCAN prefactors moved by 0.08 of a decade (root mean square; 20%), but the harmonic approximation itself wasn't tested. Converged again in cells eight times as large, in r²SCAN at the lower cutoff, 61 barriers moved by 0.10 eV (root mean square; 12% of their mean), and most where the defect rearranges the film widely. Nine more had saddles whose filled level lay over r²SCAN's conduction edge or within 0.3 eV of it, and at least four of those ionised. Even with their electrons kept at the defect, the nine fell by 25% on average (17% in HSE06 at those structures), and two by over 75%. ", "lab_check": "Nothing that this method gives for defects in this film has been checked against measurements. Against six measured amorphous oxides with Sn or Mg, HSE06's gaps were on average 31% too narrow, and HISS's and DD-PBE0's 12 and 15% off (root mean squares). What follows is of the same method in oxides of In, Ga and Zn alone. We found no measurement of single hops in a film, or of H⁻'s, so only H⁺'s long-range diffusion was tested. For H⁺ in crystalline In₂O₃, HSE06's diffusivity at 450 °C was 6 times the measured one, within our bar of 30 times, but its activation energy was 44% (0.21 eV) too high, which misses our bar of 25%. In amorphous InGaZnO₄, HSE06's diffusivity (a geometric mean of eight cells) was off from four measured ones by a factor of 12 (from the logarithms' root mean square), within the bar of 30, being about 12 times too low at 100 °C and 19 times too high at 400. Its activation energy was 54% (0.44 eV) over the slope through those four, which misses the bar of 25%, and the other methods' were 46 to 68% over. The search was widened after the first comparison, in which HSE06 had a factor of 14 and 61%. The four are from one study, by way of a later paper's figure, of films rich in H whose ratio we took to be 1:1:1, and don't lie on one line: deuterium's slope up to 200 °C is 0.89 eV, and H's from 300 °C is 1.29. In crystalline ZnO, where we set no bar as measured slopes disagree, HSE06's diffusivity at 300 °C was about 85 times two measured ones, which traps may lower. Models of films' anneals and transistors' drift that were built on like calculations have missed their tests against measurements.", "cell": {"atoms": "In30 Si10 Zn20 O85", "side_Å": 12.19, "film's_density_g/cm³": 5.81}, "site": "cell 4, site 87, an O that was chosen at random, apart from its cell's others", "charges": [{"charge": "+1", "start": {"hydrogen_is": "a hydroxyl", "hydrogen": [{"nearest_O_Å": 0.982, "next_O_Å": 1.98, "between_those_O_Å": 2.94, "nearest_O's_metals": "In at 2.10 Å (5 O), In at 2.16 Å (6 O)", "Bader_charge_e": 0.6}]}, "search": "32 relaxations at neighbouring places, 29 NEBs and 35 saddles", "hops": [{"hop": "the proton moves to another O", "saddles_on_the_way": 3, "at_the_highest": "H turns on its O", "H_moves_Å": [4.78], "film's_change": {"furthest_move": "O by 1.07 Å", "move_over_0.5_Å": "2 O", "bonds_broken": "1 In–O", "bonds_made": "1 In–O and 1 Zn–O"}, "saddle": {"its_unstable_mode_moves_most": "H", "hydrogen": [{"nearest_O_Å": 0.959, "next_O_Å": 2.05, "between_those_O_Å": 2.66, "nearest_O's_metals": "Zn at 1.94 Å (4 O), In at 2.08 Å (5 O), In at 2.53 Å (7 O)", "Bader_charge_e": 0.55}], "atoms_within_3.5_Å_of_the_moving_H_xyz": "H 0.00 0.00 0.00; O 0.79 0.10 0.54; O 0.14 -0.78 -1.89; O -1.79 -1.03 0.90; In 1.88 -1.19 -0.68; In -1.86 1.25 0.82; O 0.06 2.44 -0.28; In -1.72 -1.48 -1.19; Zn 0.91 0.60 2.41; O -2.25 0.73 -1.21; In -0.59 1.80 -2.21; In 2.15 2.10 -0.18; O -0.69 1.73 2.53; O 1.45 -2.74 0.58; O 3.24 0.41 -0.96; O 2.61 1.26 1.80; O 1.48 1.67 -2.65", "imaginary_wavenumber_cm⁻¹": 222}, "end": {"hydrogen_is": "a hydroxyl", "hydrogen": [{"nearest_O_Å": 1.032, "next_O_Å": 1.42, "between_those_O_Å": 2.45, "nearest_O's_metals": "Zn at 1.97 Å (4 O), In at 2.15 Å (5 O), In at 2.30 Å (6 O)", "Bader_charge_e": 0.6}]}, "end_over_the_start_eV": {"r²SCAN": 0.42, "HSE06": 0.41, "DD-PBE0": 0.42, "HISS": 0.48, "HSE06, relaxed": 0.4}, "barrier_eV": {"r²SCAN": 1.05, "HSE06": 1.06, "DD-PBE0": 1.06, "HISS": 1.1, "HSE06, relaxed": 1.04}, "barrier's_range_across_methods": {"eV": 0.06, "percent_of_their_mean": 5}, "zero-point_change_eV": -0.03, "rates": {"100 °C": {"prefactor_THz": 140.0, "log10_of_the_rate_per_second": {"r²SCAN": -0.1, "HSE06": -0.2, "DD-PBE0": -0.2, "HISS": -0.8, "HSE06, relaxed": 0.0}, "range_in_decades": 0.8, "H's_rate_over_D's": 1.3}, "250 °C": {"prefactor_THz": 140.0, "log10_of_the_rate_per_second": {"r²SCAN": 4.0, "HSE06": 3.9, "DD-PBE0": 3.9, "HISS": 3.5, "HSE06, relaxed": 4.1}, "range_in_decades": 0.6, "H's_rate_over_D's": 1.2}, "400 °C": {"prefactor_THz": 150.0, "log10_of_the_rate_per_second": {"r²SCAN": 6.3, "HSE06": 6.2, "DD-PBE0": 6.2, "HISS": 5.9, "HSE06, relaxed": 6.3}, "range_in_decades": 0.4, "H's_rate_over_D's": 1.2}}}, {"hop": "the proton moves to another O", "saddles_on_the_way": 3, "at_the_highest": "H turns on its O", "H_moves_Å": [3.35], "film's_change": {"furthest_move": "O by 0.91 Å", "move_over_0.5_Å": "1 O", "bonds_broken": "1 In–O", "bonds_made": "1 In–O and 1 Zn–O"}, "saddle": {"its_unstable_mode_moves_most": "H", "hydrogen": [{"nearest_O_Å": 0.964, "next_O_Å": 2.23, "between_those_O_Å": 2.83, "nearest_O's_metals": "In at 2.11 Å (5 O), In at 2.19 Å (6 O)", "Bader_charge_e": 0.5}], "atoms_within_3.5_Å_of_the_moving_H_xyz": "H 0.00 0.00 0.00; O -0.32 -0.91 -0.05; In 0.67 -0.76 -1.91; In -1.11 -0.30 1.91; O 2.16 0.38 0.38; O 0.15 1.47 -1.67; O -1.52 1.53 0.70; In 0.83 2.12 0.24; In -1.96 1.98 -1.43; O 0.43 -1.23 3.00", "imaginary_wavenumber_cm⁻¹": 736}, "end": {"hydrogen_is": "a hydroxyl", "hydrogen": [{"nearest_O_Å": 0.996, "next_O_Å": 1.63, "between_those_O_Å": 2.51, "nearest_O's_metals": "In at 2.16 Å (6 O), In at 2.24 Å (6 O), In at 2.46 Å (7 O)", "Bader_charge_e": 0.6}]}, "end_over_the_start_eV": {"r²SCAN": 0.9, "HSE06": 0.86, "DD-PBE0": 0.86, "HISS": 0.87, "HSE06, relaxed": 0.85}, "barrier_eV": {"r²SCAN": 1.14, "HSE06": 1.12, "DD-PBE0": 1.12, "HISS": 1.14, "HSE06, relaxed": 1.12}, "barrier's_range_across_methods": {"eV": 0.02, "percent_of_their_mean": 2}, "zero-point_change_eV": -0.01, "rates": {"100 °C": {"prefactor_THz": 37.0, "log10_of_the_rate_per_second": {"r²SCAN": -1.9, "HSE06": -1.6, "DD-PBE0": -1.6, "HISS": -1.8, "HSE06, relaxed": -1.6}, "range_in_decades": 0.3, "H's_rate_over_D's": 1.5}, "250 °C": {"prefactor_THz": 36.0, "log10_of_the_rate_per_second": {"r²SCAN": 2.6, "HSE06": 2.7, "DD-PBE0": 2.8, "HISS": 2.6, "HSE06, relaxed": 2.8}, "range_in_decades": 0.2, "H's_rate_over_D's": 1.4}, "400 °C": {"prefactor_THz": 37.0, "log10_of_the_rate_per_second": {"r²SCAN": 5.0, "HSE06": 5.2, "DD-PBE0": 5.2, "HISS": 5.1, "HSE06, relaxed": 5.2}, "range_in_decades": 0.2, "H's_rate_over_D's": 1.3}}}, {"hop": "the proton moves to another O", "saddles_on_the_way": 1, "at_the_highest": "H turns on its O", "H_moves_Å": [3.15], "film's_change": {"furthest_move": "In by 0.82 Å", "move_over_0.5_Å": "1 In and 1 O", "bonds_broken": "2 In–O", "bonds_made": "1 In–O"}, "saddle": {"its_unstable_mode_moves_most": "H", "hydrogen": [{"nearest_O_Å": 0.956, "next_O_Å": 2.17, "between_those_O_Å": 2.92, "nearest_O's_metals": "In at 2.11 Å (6 O), In at 2.14 Å (6 O)", "Bader_charge_e": 0.55}], "atoms_within_3.5_Å_of_the_moving_H_xyz": "H 0.00 0.00 0.00; O 0.47 0.61 -0.56; O 0.25 -2.10 0.49; Zn -1.54 -1.55 0.23; O -2.28 0.14 0.67; Zn 1.66 -0.87 1.48; O 0.78 0.63 2.30; In 0.69 2.60 0.10; In 1.49 0.07 -2.36; In -1.24 0.66 2.49; O -1.97 -1.95 -1.59; O -1.00 2.63 1.53; O 0.63 -1.95 -2.69; Zn -1.72 -0.49 -2.88; O -0.33 0.92 -3.29; O 3.23 0.22 1.15; O 2.46 1.94 -1.51", "imaginary_wavenumber_cm⁻¹": 367}, "end": {"hydrogen_is": "a hydroxyl", "hydrogen": [{"nearest_O_Å": 0.97, "next_O_Å": 2.25, "between_those_O_Å": 3.14, "nearest_O's_metals": "Zn at 2.10 Å (4 O), In at 2.22 Å (6 O), In at 2.23 Å (6 O)", "Bader_charge_e": 0.57}]}, "end_over_the_start_eV": {"r²SCAN": 0.75, "HSE06": 0.77, "DD-PBE0": 0.77, "HISS": 0.76, "HSE06, relaxed": 0.77}, "barrier_eV": {"r²SCAN": 1.22, "HSE06": 1.24, "DD-PBE0": 1.25, "HISS": 1.28, "HSE06, relaxed": 1.23}, "barrier's_range_across_methods": {"eV": 0.05, "percent_of_their_mean": 4}, "zero-point_change_eV": -0.04, "rates": {"100 °C": {"prefactor_THz": 260.0, "log10_of_the_rate_per_second": {"r²SCAN": -2.1, "HSE06": -2.4, "DD-PBE0": -2.4, "HISS": -2.8, "HSE06, relaxed": -2.2}, "range_in_decades": 0.7, "H's_rate_over_D's": 1.4}, "250 °C": {"prefactor_THz": 240.0, "log10_of_the_rate_per_second": {"r²SCAN": 2.6, "HSE06": 2.4, "DD-PBE0": 2.4, "HISS": 2.1, "HSE06, relaxed": 2.5}, "range_in_decades": 0.5, "H's_rate_over_D's": 1.3}, "400 °C": {"prefactor_THz": 240.0, "log10_of_the_rate_per_second": {"r²SCAN": 5.2, "HSE06": 5.1, "DD-PBE0": 5.0, "HISS": 4.8, "HSE06, relaxed": 5.2}, "range_in_decades": 0.4, "H's_rate_over_D's": 1.2}}}]}, {"charge": "−1", "start": {"hydrogen_is": "H on metal", "hydrogen": [{"nearest_O_Å": 2.399, "its_metals": "Zn at 1.65 Å (3 O), In at 1.79 Å (4 O)", "Bader_charge_e": -0.43}]}, "search": "22 relaxations at neighbouring places, 18 NEBs and 23 saddles", "hops": [{"hop": "from H on metal to a hydroxyl", "saddles_on_the_way": 1, "H_moves_Å": [1.56], "film's_change": {"furthest_move": "In by 0.43 Å", "bonds_broken": "1 In–O", "bonds_made": "1 In–O"}, "saddle": {"its_unstable_mode_moves_most": "H", "hydrogen": [{"nearest_O_Å": 1.373, "next_O_Å": 2.62, "between_those_O_Å": 3.26, "nearest_O's_metals": "In at 2.20 Å (6 O), In at 2.29 Å (6 O), In at 2.32 Å (6 O), In at 2.61 Å (7 O)", "its_metals": "Zn at 1.79 Å (3 O), In at 2.03 Å (4 O)", "Bader_charge_e": -0.02}], "atoms_within_3.5_Å_of_the_moving_H_xyz": "H 0.00 0.00 0.00; O -1.29 -0.43 0.17; Zn 0.98 0.96 1.14; In 1.53 -0.34 -1.29; In -1.82 1.71 0.10; O 1.43 -2.17 -0.24; O 0.85 -0.39 2.47; O -0.02 -0.12 -2.71; In -0.02 -2.10 1.72; O -0.51 2.27 1.69; O 0.36 2.74 -0.97; In -1.91 -0.97 -2.00; O -2.25 1.30 -1.94; O 2.69 1.85 0.95", "imaginary_wavenumber_cm⁻¹": 1219}, "end": {"hydrogen_is": "a hydroxyl", "hydrogen": [{"nearest_O_Å": 0.988, "next_O_Å": 2.55, "between_those_O_Å": 3.21, "nearest_O's_metals": "In at 2.21 Å (6 O), In at 2.30 Å (6 O), In at 2.31 Å (6 O)", "Bader_charge_e": 0.48}], "trapped_electrons": {"of_the_highest_filled_level": "In with 4 O has 17% (and gains 0.60 e), Zn with 3 O has 14% (and gains 0.35 e)", "closest_of_those_metals": "In–Zn at 2.71 Å, against 3.43 in the perfect film"}}, "end_over_the_start_eV": {"r²SCAN": 0.37, "HSE06": 0.35, "DD-PBE0": 0.4, "HISS": 0.59, "HSE06, relaxed": 0.34}, "barrier_eV": {"r²SCAN": 0.8, "HSE06": 0.87, "DD-PBE0": 0.92, "HISS": 1.13, "HSE06, relaxed": 0.87}, "barrier's_range_across_methods": {"eV": 0.32, "percent_of_their_mean": 35}, "zero-point_change_eV": -0.1, "rates": {"100 °C": {"prefactor_THz": 540.0, "log10_of_the_rate_per_second": {"r²SCAN": 3.9, "HSE06": 3.0, "DD-PBE0": 2.3, "HISS": -0.5, "HSE06, relaxed": 3.0}, "range_in_decades": 4.4, "H's_rate_over_D's": 3.9}, "250 °C": {"prefactor_THz": 160.0, "log10_of_the_rate_per_second": {"r²SCAN": 6.5, "HSE06": 5.9, "DD-PBE0": 5.3, "HISS": 3.3, "HSE06, relaxed": 5.9}, "range_in_decades": 3.1, "H's_rate_over_D's": 2.3}, "400 °C": {"prefactor_THz": 97.0, "log10_of_the_rate_per_second": {"r²SCAN": 8.0, "HSE06": 7.5, "DD-PBE0": 7.1, "HISS": 5.6, "HSE06, relaxed": 7.5}, "range_in_decades": 2.4, "H's_rate_over_D's": 1.9}}, "notes": ["At the end, in r²SCAN, the highest filled level lies over the conduction edge or within 0.3 eV of it, so in a larger cell the band may take its electrons."]}, {"hop": "H moves among the metals", "saddles_on_the_way": 1, "H_moves_Å": [3.2], "film's_change": {"furthest_move": "O by 2.57 Å", "move_over_0.5_Å": "7 O", "bonds_broken": "5 In–O and 1 Zn–O", "bonds_made": "5 In–O and 4 Zn–O"}, "saddle": {"its_unstable_mode_moves_most": "O", "hydrogen": [{"nearest_O_Å": 2.272, "its_metals": "In at 1.76 Å (5 O), Zn at 1.98 Å (4 O)", "Bader_charge_e": -0.38}], "moving_O's_metals": "In at 2.01 Å (5 O), In at 2.03 Å (6 O)", "atoms_within_3.5_Å_of_the_moving_O_xyz": "O 0.00 0.00 0.00; In 0.89 0.57 -1.71; In -0.84 0.87 1.63; O 2.20 1.57 0.41; O -2.50 -0.74 1.01; O 1.31 -1.71 -1.84; In 2.34 -0.28 1.64; O 0.59 -0.02 2.93; O -1.28 2.81 0.62; O 0.35 2.77 -1.74; O -0.70 -2.45 2.12; Zn -0.15 -2.98 -1.52; O -1.99 -2.07 -1.74; O 2.16 -2.34 1.10; In 0.93 3.25 0.27", "imaginary_wavenumber_cm⁻¹": 82}, "end": {"hydrogen_is": "H on metal", "hydrogen": [{"nearest_O_Å": 2.165, "its_metals": "In at 1.80 Å (4 O), In at 2.02 Å (5 O)", "Bader_charge_e": -0.38}]}, "end_over_the_start_eV": {"r²SCAN": 0.66, "HSE06": 0.61, "DD-PBE0": 0.61, "HISS": 0.66, "HSE06, relaxed": 0.61}, "barrier_eV": {"r²SCAN": 1.08, "HSE06": 1.09, "DD-PBE0": 1.13, "HISS": 1.31, "HSE06, relaxed": 1.09}, "barrier's_range_across_methods": {"eV": 0.23, "percent_of_their_mean": 20}, "zero-point_change_eV": -0.11, "rates": {"100 °C": {"prefactor_THz": 1200.0, "log10_of_the_rate_per_second": {"r²SCAN": 0.4, "HSE06": 0.3, "DD-PBE0": -0.2, "HISS": -2.6, "HSE06, relaxed": 0.3}, "range_in_decades": 3.1, "H's_rate_over_D's": 1.1}, "250 °C": {"prefactor_THz": 730.0, "log10_of_the_rate_per_second": {"r²SCAN": 4.4, "HSE06": 4.3, "DD-PBE0": 4.0, "HISS": 2.2, "HSE06, relaxed": 4.3}, "range_in_decades": 2.2, "H's_rate_over_D's": 1.1}, "400 °C": {"prefactor_THz": 580.0, "log10_of_the_rate_per_second": {"r²SCAN": 6.6, "HSE06": 6.6, "DD-PBE0": 6.3, "HISS": 4.9, "HSE06, relaxed": 6.6}, "range_in_decades": 1.7, "H's_rate_over_D's": 1.1}}}]}], "note_on_the_runs": "A run of rough relaxations has up to four, with the time of all and the steps of the longest.", "run_times": ["rough r²SCAN relaxations of a search, in our DFT code, 15 runs (146 atoms): 167 to 556 s each on 4 vCPUs (AMD EPYC, Intel Xeon).", "rough r²SCAN bands, with their saddles and descents, in our DFT code, 47 runs (146 atoms): 220 to 4,617 s each on 4 vCPUs (AMD EPYC, Intel Xeon).", "r²SCAN saddle search and single point, in our DFT code, 5 runs (146 atoms): 150 to 253 s each on 8 vCPUs (AMD EPYC, Intel Xeon).", "single points in HSE06, DD-PBE0, HISS, with the search for lower states, in our DFT code, 10 runs (146 atoms): 439 to 1,633 s each on 16 vCPUs (AMD EPYC, Intel Xeon).", "HSE06 saddle search and single point, in our DFT code, 5 runs (146 atoms): 429 to 1,046 s each on 16 vCPUs (AMD EPYC, Intel Xeon).", "r²SCAN relaxation and single point, in our DFT code, 5 runs (146 atoms): 120 to 228 s each on 8 vCPUs (AMD EPYC, Intel Xeon).", "HSE06 relaxation and single point, in our DFT code, 5 runs (146 atoms): 288 to 405 s each on 16 vCPUs (AMD EPYC, Intel Xeon).", "the whole cell's rough r²SCAN force constants, by finite differences, in our DFT code, 8 runs (146 atoms): 122 to 140 s each on one H100.", "single points in r²SCAN, HSE06, DD-PBE0, HISS, with the search for lower states, in our DFT code, 2 runs (146 atoms): 39 to 82 s each on one H100."]}